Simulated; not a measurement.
{"formula": "SbOF", "space_group": "Pnma", "property": "effective masses", "method": {"name": "r²SCAN+rVV10 without spin–orbit coupling or phonons, as the bare bands' conductivity masses, averaged over each edge's carriers at 300 K", "program": "The DFT code and BoltzTraP2 26.3.1", "known_error": "In our tests against HSE06 with spin–orbit coupling, r²SCAN's mean masses were 8% off for the electrons of 12 semiconductors and 13% off for the holes of nine, which were mostly too light."}, "notes": ["The layers lie in the bc plane.", "A carrier's mass is the harmonic mean over directions.", "The distance to the next band is the least at one k-point, among the states within 0.1 eV of the edge.", "Spin–orbit coupling on its heavy atoms can change the masses markedly.", "The remaining notes are on the crystal's structure and ground state.", "A crystal with this formula and space group has been made, but this one began from another, predicted structure, and needn't have the same arrangement of atoms.", "The gap in r²SCAN+rVV10 is typically 20 to 30% too narrow, by our tests."], "caution": "The crystal's structure or ground state is in some doubt; see the notes after the results.", "structure": {"cell": {"a": 12.062, "b": 3.518, "c": 4.068}, "sites": [["Sb", "4c", 0.1474, 0.25, 0.2885], ["O", "4c", 0.251, 0.25, 0.905], ["F", "4c", 0.4125, 0.25, 0.4847]], "relaxed_in": "r²SCAN+rVV10", "starting_structure": "a calculated one from the Alexandria database"}, "values": {"electron_mass_mₑ": 0.63, "electron_masses_by_direction_mₑ": {"along b": 0.38, "along c": 0.77, "along a": 1.2}, "electron_mass_within_layers_mₑ": 0.51, "electron_density_of_states_mass_mₑ": 0.68, "effective_density_of_conduction_states_at_300_K_per_cm3": 1.4e+19, "conduction_bottom_at": "Γ", "distance_to_the_next_conduction_band_eV": 0.13, "hole_mass_mₑ": 2.9, "hole_masses_by_direction_mₑ": {"along a": 1.4, "along c": 4.2, "along b": 16}, "hole_mass_within_layers_mₑ": 6.6, "hole_density_of_states_mass_mₑ": 5.3, "effective_density_of_valence_states_at_300_K_per_cm3": 3e+20, "valence_top_at": "Γ", "distance_to_the_next_valence_band_eV": 0.16}, "ground_state": {"method": "r²SCAN+rVV10", "program": "dft", "energy_above_hull_meV_per_atom": 57, "magnetic_order": "none"}, "notes_on_the_results": {"notes": ["The remaining notes are on the crystal's structure and ground state.", "The crystal's relaxation moved far from the starting structure.", "The crystal lies 57 meV per atom above another structure of this formula, a measured one (COD 1528321) in space group Pnma too, whose strongest bonds, judged by their lengths, form chains."]}, "run_times": {"this_property": ["r²SCAN+rVV10 single point with band energies (12 atoms, 48 k-points, bands at 66 k-points): 14 s on 4 vCPUs (AMD EPYC).", "r²SCAN+rVV10 single point with band energies, 5 runs (12 atoms, 48 k-points): from 7 s (bands at 243 k-points) to 12 s (bands at 320 k-points) on 16 vCPUs (AMD EPYC), summing to 44 s.", "BoltzTraP2, band interpolation and Boltzmann transport (12 atoms, 6 bands, 757 irreducible k-points): 36 s on 4 vCPUs (AMD EPYC).", "Together these used 15 vCPU-minutes."]}}